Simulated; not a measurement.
{"formula": "Ba8As5Se", "space_group": "I-4", "property": "electric field gradients and quadrupole couplings", "method": {"name": "r²SCAN+rVV10", "program": "dft", "known_error": "In our tests on 74 crystals, 83 quadrupole couplings of various elements lay typically 10% from the measured ones, and within 25% four times in five, though small ones can be far off."}, "notes": ["The gradients are for atoms at rest. Vzz is the tensor's principal value of largest size. A coupling is the size of eQVzz/h, for the isotope's tabulated quadrupole moment Q (Stone, IAEA, INDC(NDS)-0833, 2021). A site's number counts its element's sites in the structure's order."], "caution": "Some of these results are doubtful; see the notes after them.", "structure": {"cell": {"a": 9.918, "c": 9.891}, "sites": [["Ba", "8g", 0.0712, 0.1786, 0.3052], ["Ba", "8g", 0.0695, 0.3188, 0.9425], ["As", "2a", 0, 0, 0], ["As", "8g", 0.1265, 0.2486, 0.624], ["Se", "2c", 0, 0.5, 0.25]], "relaxed_in": "r²SCAN+rVV10", "starting_structure": "a guess, made by putting other elements into another crystal's structure, and relaxing or resizing it with learned potentials"}, "values": {"sites": {"Ba1": {"Vzz_1e21_V_per_m2": -6.54, "asymmetry": 0.37, "isotope": "137Ba", "quadrupole_coupling_size_MHz": 37.3, "highest_NQR_line_MHz": 19.1}, "Ba2": {"Vzz_1e21_V_per_m2": -5.92, "asymmetry": 0.46, "isotope": "137Ba", "quadrupole_coupling_size_MHz": 33.8, "highest_NQR_line_MHz": 17.5}, "As1": {"Vzz_1e21_V_per_m2": 4.74, "asymmetry": 0.0, "Vzz_axis": "along c", "isotope": "75As", "quadrupole_coupling_size_MHz": 35.6, "highest_NQR_line_MHz": 17.8}, "As2": {"Vzz_1e21_V_per_m2": 2.6, "asymmetry": 0.78, "Vzz_axis": "at right angles to c", "isotope": "75As", "quadrupole_coupling_size_MHz": 19.6, "highest_NQR_line_MHz": 10.7}, "Se": {"Vzz_1e21_V_per_m2": 3.37, "asymmetry": 0.0}}}, "ground_state": {"method": "r²SCAN+rVV10", "program": "dft", "energy_above_hull_meV_per_atom": 0, "magnetic_order": "none"}, "notes_on_the_results": {"notes": ["At As1, a coarser mesh of k-points changes the gradient by 7%.", "By Löwdin's projections, As1's p orbital along the axis of Vzz holds 1.29 electrons, and the two across it 1.32 each on average; As2's p orbital along the axis of Vzz holds 1.32 electrons, and the two across it 1.32 each on average. These counts move charge from anions to cations, so they compare only between sites with like neighbours, and to about 0.03 electron. In our tests an imbalance of under 0.2 electron followed the gradient poorly.", "At Ba1, Ba2 and Se, a coarser mesh of k-points may change the gradient by up to a quarter, or by 0.04 × 10²¹ V/m² where it is small.", "The remaining notes are on the crystal's structure and ground state.", "The ground state's Fermi level lies about 0.2 eV below a gap of about 1.4 eV, with 1 hole between them for every 14 atoms."]}, "run_times": {"this_property": ["r²SCAN+rVV10 single point with electric field gradients, 2 runs (14 atoms): 25 s (192 k-points) and 43 s (500 k-points) on 16 vCPUs (AMD EPYC).", "r²SCAN+rVV10 single point (14 atoms, 192 k-points): 45 s on 16 vCPUs (AMD EPYC).", "Together these used 30 vCPU-minutes."]}}